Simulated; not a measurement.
{"formula": "HfZrN", "space_group": "P3m1", "property": "band gap", "method": {"name": "HSE06, without phonons or spin–orbit coupling", "program": "dft", "known_error": "In our tests HSE06 left no gap in two magnets that are measured to have one of about 1 eV or more."}, "notes": ["The calculation keeps the crystal's symmetry, so it could miss a gap that needs orbitals or charges to order, or atoms to pair."], "caution": "The crystal's structure or ground state is in some doubt; see the notes after the results.", "structure": {"cell": {"a": 3.255, "c": 5.215}, "sites": [["Hf", "1a", 0, 0, 0], ["Zr", "1b", "1/3", "2/3", 0.4882], ["N", "1c", "2/3", "1/3", 0.2364]], "relaxed_in": "r²SCAN", "starting_structure": "a calculated one from the Alexandria database"}, "values": {"band_gap_eV": 0.0}, "ground_state": {"method": "r²SCAN", "program": "dft", "energy_above_hull_meV_per_atom": 20, "band_gap_eV": 0.0, "band_gap_with_spin_orbit_eV": 0.0, "magnetic_order": "ferromagnetic", "kind_of_order_is_decided_in_this_method": false}, "notes_on_the_results": {"notes": ["Neither spin has a gap at the Fermi level in HSE06.", "The remaining notes are on the crystal's structure and ground state.", "DFT often gives a metal weak moments that the real one lacks, so this one's may not be real."]}, "run_times": {"this_property": ["HSE06 single point with band energies (3 atoms, 320 k-points, bands at 5 k-points, spin-polarised): 2.3 min on 16 vCPUs (AMD EPYC)."]}}